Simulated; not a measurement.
{"formula": "CuIn2AsSe2", "space_group": "I-4m2", "property": "effective masses", "method": {"name": "HSE06 with spin–orbit coupling and without phonons, as the bare bands' conductivity masses, averaged over each edge's carriers at 300 K", "program": "dft"}, "notes": ["The remaining notes are on the crystal's structure and ground state.", "r²SCAN+rVV10 puts Cu's and Ag's filled d levels too high, so such a compound's gap is typically 0.6 to 1.1 eV too narrow, and can close."], "caution": "Some of these results are doubtful; see the notes after them.", "structure": {"cell": {"a": 4.189, "c": 17.451}, "sites": [["Cu", "2a", 0, 0, 0], ["In", "4e", 0, 0, 0.3391], ["As", "2c", 0, 0.5, 0.25], ["Se", "4f", 0, 0.5, 0.57]], "relaxed_in": "r²SCAN+rVV10", "starting_structure": "a calculated one from the Materials Project"}, "values": {"electron_mass_mₑ": 0.064, "electron_mass_in_the_lightest_direction_mₑ": 0.059, "electron_mass_in_the_heaviest_direction_mₑ": 0.066, "electron_density_of_states_mass_mₑ": 0.056, "effective_density_of_conduction_states_at_300_K_per_cm3": 3.3e+17, "hole_mass_mₑ": 0.68, "hole_mass_in_the_lightest_direction_mₑ": 0.66, "hole_mass_in_the_heaviest_direction_mₑ": 0.69, "hole_density_of_states_mass_mₑ": 0.83, "effective_density_of_valence_states_at_300_K_per_cm3": 1.9e+19}, "ground_state": {"method": "r²SCAN+rVV10", "program": "dft", "energy_above_hull_meV_per_atom": 9, "magnetic_order": "none"}, "notes_on_the_results": {"notes": ["Electrons at 300 K, from the DFT code's levels in HSE06, with spin–orbit coupling. The sums are on a k-mesh of 156,816 points, which is filled where there are carriers. HSE06's levels were found at 34 distinct points, and give a gap of 0.44 eV. The electrons lie in one valley at Γ.", "Over all their valleys, the conductivity mass is 0.066 mₑ in the ab plane and 0.059 along c, with a harmonic mean of 0.064. The density-of-states mass is 0.056 mₑ, and so the complexity factor is 0.8, which is that mass over the conductivity mass's harmonic mean in all three directions, both unrounded, to the power 3/2. Among the calculated states within 0.1 eV of the edge, the next band lies at least 1.97 eV higher at the same wavevector.", "By our limits, HSE06 was made self-consistent on a thinned k-mesh here. In our tests such a mesh left light masses up to 7% off where the direct gap was under 0.8 eV.", "The least direct gap is only 0.44 eV. Light masses often go nearly as that gap, and then share HSE06's error in it. Their mean at 300 K can be well above the mass at the edge itself.", "Holes at 300 K, from the DFT code's levels in HSE06, with spin–orbit coupling. The sums are on a k-mesh of 93,312 points, which is filled where there are carriers. HSE06's levels were found at 529 distinct points, and give a gap of 0.44 eV. The holes lie in one valley at Γ.", "Over all their valleys, the conductivity mass is 0.69 mₑ in the ab plane and 0.66 along c, with a harmonic mean of 0.68. The density-of-states mass is 0.83 mₑ, and so the complexity factor is 1.4, which is that mass over the conductivity mass's harmonic mean in all three directions, both unrounded, to the power 3/2. Somewhere among the calculated states within 0.1 eV of the edge, the band meets the next.", "These values aren't quite converged: between two k-meshes the masses differ by up to 5%, and the complexity factors by up to 6%."], "on_the_method": {"known_error": "We have no test on so narrow a gap, and in our tests on 15 crystals without moments and with gaps over 1 eV, HSE06's electron masses were typically 10% from the measured ones, while holes' are less sure."}}, "run_times": {"this_property": ["HSE06 single point with band energies, 2 runs (6 atoms, 147 k-points): 40 s (bands at 1 k-point) and 42 s (bands at 3 k-points) on 16 vCPUs (AMD EPYC).", "HSE06 single point (6 atoms, 147 k-points): 39 s on 16 vCPUs (AMD EPYC).", "r²SCAN single point with band energies, 2 runs (6 atoms, 75 k-points, bands at 32 k-points): 8 to 9 s each on 4 vCPUs (AMD EPYC).", "HSE06+SOC single point with band energies, 45 runs (6 atoms, 75 k-points): from 2.8 min (bands at 2 k-points) to 9.8 min (bands at 18 k-points) on 16 vCPUs, summing to 3.3 h.", "Together these used 54 vCPU-hours."]}}